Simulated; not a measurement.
{"formula": "Rb3K3CaBr8", "space_group": "R-3m", "property": "orbital make-up of the electronic states", "method": {"name": "r²SCAN+rVV10, with Löwdin's projections of the states", "program": "our DFT code", "known_error": "In our tests on 61 crystals, our DFT code and VASP agreed within 0.05 eV on a centre and 1 point on a share nine times in ten, but another choice of orbitals often changes a share by 10 to 60% of itself, and typically moves a centre by 0.1 eV, or by 0.3 for an early metal's d and 0.7 for a metal's p."}, "notes": ["Our DFT code projects the states on free atoms' orbitals, made orthogonal by Löwdin's method, and our own script averages over energy, so counts and shares are approximate.", "A shell's centre is the mean energy of the middle 80% of its filled states, over all its element's atoms, and its marks are the means around their 10% and 90% points. Its count includes its share of the bonds, so a formally empty shell has one too.", "Energies are from the valence-band top, and states are counted down to −17 eV. A shell may have gaps between its marks, so its centre is a mean and needn't be a level. Weight in a distant band can pull a mark far out, and the centre too.", "The shares of the highest filled and the lowest empty state are means over any states that are degenerate with them. Those within 0.3 eV can differ, since a flatter band nearby can outweigh that state.", "The empty d shell of Ca is projected on for the shares, and not for the counts.", "The d shell of Ca is wide enough to take in part of the neighbours' states, so its weight in the filled states can be too high.", "These states are calculated without spin–orbit coupling, which would split Br 4p and Rb 4p.", "The remaining notes are on the crystal's structure and ground state.", "The gap of a halide in r²SCAN+rVV10 is typically 25 to 35% too narrow, by our tests."], "caution": "Some of these results are doubtful; see the notes after them.", "values": {"filled_shells": {"Rb 4p": {"electrons_per_atom": 6.0, "centre_eV": -8.74, "lower_mark_eV": -8.8, "upper_mark_eV": -8.7}, "K 3p": {"electrons_per_atom": 6.0, "centre_eV": -11.41, "lower_mark_eV": -11.6, "upper_mark_eV": -11.3}, "Br 4p": {"electrons_per_atom": 5.8, "centre_eV": -0.54, "lower_mark_eV": -1.1, "upper_mark_eV": -0.1}}, "shares_within_0.3_eV_of_the_valence_band_top_percent": {"Br 4p": 98, "the rest": 2}, "shares_within_0.3_eV_of_the_conduction_band_bottom_percent": {"Br 4p": 2, "the rest": 98}, "shares_of_the_highest_filled_state_percent": {"Br 4p": 99, "the rest": 1}, "shares_of_the_lowest_empty_state_percent": {"the rest": 100}}, "structure": {"cell": {"a": 9.289, "c": 23.512}, "sites": [["Rb", "9d", 0.5, 0, 0.5], ["K", "9e", 0.5, 0, 0], ["Ca", "3a", 0, 0, 0], ["Br", "6c", 0, 0, 0.2545], ["Br", "18h", 0.149, 0.851, 0.0707]], "relaxed_in": "r²SCAN+rVV10", "starting_structure": "a calculated one from the Alexandria database"}, "ground_state": {"method": "r²SCAN+rVV10", "program": "our DFT code", "energy_above_hull_meV_per_atom": 21, "magnetic_order": "none"}, "notes_on_the_results": {"notes": ["The highest energy at which Rb 4p holds most of the states is −8.66 eV, and the next band begins 7.10 eV above that. The highest energy at which K 3p holds most of the states is −11.26 eV, and the next band begins 2.45 eV above that.", "The rest of the states lies in shells that aren't named, such as most elements' outer s, or in no orbital, as between the atoms. At the conduction-band bottom it is so large that the named shells are a poor description. Most metals' empty p shells aren't projected on, so their neighbours' counts and shares take in part of that weight."]}, "run_times": {"this_property": ["Our DFT code, r²SCAN+rVV10 single point with density of states, 2 runs (15 atoms, 4×4×4 k-mesh, 8×8×8 k-mesh for the density of states): 46 to 63 s each on 16 vCPUs (Intel Xeon).", "Of these, the runs added for the analysis of the shells (methods run: r²SCAN+rVV10) used 12 vCPU-minutes.", "Of these, the runs added for the analysis of the band edges (methods run: r²SCAN+rVV10) used 17 vCPU-minutes.", "A calculation may also rest on runs that weren't added for it."]}}